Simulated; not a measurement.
{"material": "amorphous SiO₂/largely crystalline HfO₂ with an oxide layer of 75% Dy and 25% Cs", "family": "dipole layers between amorphous silica and largely crystalline hafnia", "design": {"dopant": "Dy", "codopant": "Cs", "share": 25}, "added_cations_1e14_per_cm2": {"Cs": 1.81, "Dy": 5.44}, "method": "Learned potentials made this structure. NEP89 quenched the two films, and PET-MAD relaxed them, and then, with every mass set to 25 u, melted the middle of the stack at 5000 K, held it at 3200 K for 4.5 ps, cooled it to 1400 K in 9 ps and then to 100 K, and relaxed it. r²SCAN in our DFT code at 500 eV (PAW, Γ point, dipole correction) then relaxed it for up to 12 steps, towards 0.12 eV/Å. Atoms tagged 0 stayed where the potentials put them, and those tagged 2 moved as one body. The undoped stacks' and crystalline oxides' values were calculated beforehand in our DFT code, with the same PAW files. A threshold shift is the vacuum step of a blank, which is the same stack with a layer of HfO₂, less this stack's. The learned potential is poor for open 4f shells, so it melted Y in place of Dy, and only the DFT relaxation tells the two apart. There Dy is trivalent, with its 4f electrons held in the core, so their levels are left out of the gap.", "check_against_measurements": "This method missed its check: for six elements, differences between mean shifts were 0.32 V off, where 0.25 was allowed and predicting no change gives 0.44. That supports a large change's direction, and not its size. The other quantities are unchecked. No measured shift was compared for Cs. Measured with Dy alone, in other stacks: about −0.25 V from a 1 nm cap, of which an unknown share reached the interface (Van Elshocht et al., Journal of Vacuum Science and Technology B 27, 209, 2009).", "limits": "There is no silicon channel, gate metal or fixed charge, and the layer was put at the interface by hand. The potentials have no explicit long-range electrostatics. PET-MAD's energies favour large dipoles more than r²SCAN's do, so it probably exaggerates differences between layers. The slab's free faces can set its gap. The melt's height is fixed by an assumed volume for each oxide, which the added thickness mostly repeats.", "note": "This is one small glass. Its step scatters from glass to glass by 0.6 to 1.2 V, depending on the layer, so only the mean of many is a prediction. A state's shares are as our DFT code divides it among the atoms, and another division would give other shares.", "caution": "Some of these results are doubtful; see the notes after them.", "zero_of_the_shifts": "The blank only adds HfO₂ to HfO₂, which should shift nothing, yet its vacuum step lies 0.26 ± 0.05 V from that of the stack with no layer, for an unknown cause. So the zero of these shifts is unsure by about that much, and those from the blank were mostly more negative than the measured ones.", "threshold_shift_of_all_cells_V": {"mean": -0.76, "standard_error": 0.079, "cells": 125, "mean_from_the_stack_with_no_layer": -0.489}, "r2SCAN": {"vacuum_step_hafnia_less_silica_eV": -1.746, "slab_gap_eV": 3.163, "highest_filled_state_shares": {"Si": 0.05, "O": 0.94, "Hf": 0.0, "Dy": 0.0, "Cs": 0.01}, "lowest_empty_state_shares": {"Si": 0.0, "O": 0.4, "Hf": 0.59, "Dy": 0.0, "Cs": 0.0}, "threshold_shift_V": -0.107, "largest_force_left_eV_per_angstrom": 0.098, "dopants": {"Cs": {"effective_coordination_number": 7.8, "oxygen_bond_angstrom": 3.208, "share_of_its_oxygens_on_Si": 0.89, "share_of_its_oxygens_on_Hf": 0.16}, "Dy": {"effective_coordination_number": 4.97, "oxygen_bond_angstrom": 2.261, "share_of_its_oxygens_on_Si": 0.36, "share_of_its_oxygens_on_Hf": 0.72}}, "Si_O_Si_bridges": 43, "oxygens_on_one_Si": 10, "O_O_bonds": 0}, "structure_from_the_learned_potentials": {"cell_angstrom": [10.5, 10.5, 29.0], "elements": "Si Si Si O O O O O Si O O O O O O O O O Si O Si O O O Si O O O O O Si O Si O O Si Si O Si Si Si O O O Si O O O Si O O Si O Si Si O O O O O O O O Si O O O Si Si O Si Si Hf O O Hf Hf O Hf O O O O O O Hf O Hf O Hf Hf O O Hf Hf O O O O Hf O O Hf O O O O Hf Hf Hf O Hf O O O O O Hf O O O O O Hf O Hf Hf O Hf O O O Hf O Hf O O O O O Hf O O O O Dy Dy Dy O O O Cs Cs Dy O O Dy Dy O O O O", "tags": "101000110010010110110100101010110101100011110110011011010001100101011000122122212221121222221212122211121121112211112121112121221111222221211121111111111111111111", "positions_angstrom": [[4.957, 8.541, 11.19], [5.356, 6.507, 5.817], [5.434, 1.843, 9.21], [4.18, 5.397, 5.656], [1.628, 4.806, 5.584], [1.114, 8.47, 7.751], [4.682, 2.864, 10.258], [5.004, 4.568, 12.496], [8.049, 5.33, 6.029], [6.78, 2.412, 8.482], [10.182, 1.681, 13.05], [6.089, 2.103, 5.965], [2.906, 4.525, 7.88], [2.646, 3.976, 11.643], [0.042, 10.028, 5.952], [8.739, 2.918, 11.258], [5.225, 7.189, 12.06], [6.75, 5.894, 5.224], [2.96, 5.61, 9.072], [5.747, 9.646, 12.119], [1.043, 8.726, 6.159], [5.53, 8.137, 9.708], [2.514, 9.02, 5.6], [9.442, 9.755, 8.285], [0.686, 1.512, 9.493], [4.476, 9.098, 7.503], [6.843, 5.647, 13.828], [7.927, 3.803, 6.537], [3.464, 9.078, 10.871], [8.487, 1.21, 6.734], [9.808, 3.924, 10.557], [2.026, 0.744, 10.044], [0.017, 8.71, 8.909], [3.706, 2.445, 17.208], [3.513, 2.834, 5.943], [7.626, 0.122, 15.986], [9.28, 1.432, 11.736], [0.571, 7.324, 5.498], [4.574, 1.642, 6.316], [4.758, 7.742, 8.337], [4.198, 4.134, 11.134], [10.025, 0.845, 10.426], [5.987, 0.76, 10.271], [3.671, 5.363, 17.53], [0.358, 5.767, 5.938], [0.513, 3.1, 9.81], [0.836, 8.951, 10.255], [5.62, 6.753, 7.4], [9.351, 6.058, 8.463], [1.918, 6.404, 12.585], [9.02, 4.897, 9.54], [4.083, 9.208, 5.922], [4.223, 5.333, 10.062], [1.583, 5.254, 11.558], [9.804, 0.37, 7.156], [9.607, 7.413, 9.279], [4.896, 7.964, 5.198], [0.142, 5.61, 7.558], [4.504, 1.344, 7.921], [8.067, 0.382, 11.964], [1.638, 5.708, 9.983], [0.369, 1.413, 7.861], [4.37, 0.25, 5.499], [5.422, 6.055, 13.201], [9.456, 5.36, 5.202], [1.647, 9.985, 12.539], [3.315, 7.041, 8.504], [1.994, 9.828, 11.024], [6.443, 0.615, 11.852], [8.207, 6.273, 7.349], [3.06, 4.377, 6.257], [7.349, 2.369, 6.946], [7.977, 7.238, 19.043], [9.683, 4.981, 23.746], [6.186, 7.788, 23.801], [7.924, 10.499, 19.536], [0.937, 8.939, 23.37], [9.685, 10.231, 23.747], [7.934, 3.688, 23.375], [1.03, 5.636, 17.778], [0.935, 7.469, 21.98], [0.933, 4.945, 21.788], [2.684, 4.981, 23.742], [1.572, 1.544, 15.698], [8.024, 2.094, 18.661], [2.685, 1.105, 22.272], [1.222, 8.515, 18.272], [7.937, 8.938, 23.375], [6.182, 2.538, 23.802], [6.184, 1.102, 22.277], [0.934, 3.689, 23.37], [7.932, 2.217, 21.988], [9.694, 3.626, 20.03], [2.686, 6.355, 22.272], [7.709, 4.068, 19.832], [4.443, 10.194, 21.789], [6.339, 7.016, 17.386], [2.686, 7.791, 23.797], [4.44, 4.945, 21.79], [4.435, 3.689, 23.372], [4.496, 6.596, 14.445], [5.838, 3.517, 19.102], [0.704, 9.814, 19.727], [7.936, 7.468, 21.986], [8.025, 10.128, 17.503], [6.691, 8.847, 19.589], [7.934, 4.942, 21.792], [2.684, 7.119, 18.188], [10.236, 2.06, 15.003], [2.166, 3.865, 17.015], [4.437, 7.469, 21.984], [9.683, 1.103, 22.274], [2.33, 6.275, 20.07], [8.026, 4.999, 18.13], [1.651, 4.733, 15.324], [6.547, 5.937, 19.943], [7.934, 10.193, 21.792], [5.704, 2.137, 17.621], [6.184, 4.979, 23.749], [9.784, 0.846, 20.192], [8.974, 7.237, 17.331], [4.173, 8.061, 18.971], [0.933, 10.194, 21.788], [10.116, 2.274, 18.603], [9.688, 7.79, 23.798], [4.772, 9.776, 19.679], [4.438, 8.939, 23.372], [0.933, 2.218, 21.98], [0.72, 5.063, 19.726], [6.798, 1.524, 15.972], [6.143, 0.852, 20.138], [9.581, 6.264, 20.127], [6.186, 6.352, 22.276], [4.435, 2.219, 21.982], [9.684, 6.354, 22.273], [6.185, 10.229, 23.75], [2.686, 10.231, 23.74], [8.924, 3.632, 14.856], [2.683, 2.541, 23.796], [0.522, 0.479, 18.037], [5.692, 5.243, 17.915], [2.721, 0.03, 19.676], [9.685, 2.54, 23.799], [3.124, 8.204, 16.334], [5.933, 3.889, 16.442], [10.07, 8.894, 16.761], [6.841, 3.445, 14.356], [5.31, 8.098, 15.901], [9.342, 8.914, 19.503], [10.451, 3.23, 16.865], [1.478, 3.28, 18.93], [3.222, 1.573, 13.342], [9.269, 7.973, 12.5], [2.177, 6.753, 14.652], [6.859, 9.444, 15.234], [0.167, 7.335, 15.336], [9.742, 5.43, 16.274], [2.68, 0.452, 17.298], [9.181, 0.391, 15.441], [6.142, 1.804, 12.889], [0.037, 4.766, 11.746], [4.891, 0.171, 17.815]]}, "structure_after_r2SCAN": {"cell_angstrom": [10.5, 10.5, 29.0], "elements": "Si Si Si O O O O O Si O O O O O O O O O Si O Si O O O Si O O O O O Si O Si O O Si Si O Si Si Si O O O Si O O O Si O O Si O Si Si O O O O O O O O Si O O O Si Si O Si Si Hf O O Hf Hf O Hf O O O O O O Hf O Hf O Hf Hf O O Hf Hf O O O O Hf O O Hf O O O O Hf Hf Hf O Hf O O O O O Hf O O O O O Hf O Hf Hf O Hf O O O Hf O Hf O O O O O Hf O O O O Dy Dy Dy O O O Cs Cs Dy O O Dy Dy O O O O", "tags": "101000110010010110110100101010110101100011110110011011010001100101011000122122212221121222221212122211121121112211112121112121221111222221211121111111111111111111", "positions_angstrom": [[4.838, 8.383, 11.213], [5.356, 6.507, 5.817], [5.422, 1.828, 9.186], [4.18, 5.397, 5.656], [1.628, 4.806, 5.584], [1.114, 8.47, 7.751], [4.66, 2.833, 10.232], [4.814, 4.429, 12.532], [8.049, 5.33, 6.029], [6.78, 2.412, 8.482], [10.038, 1.545, 12.894], [6.089, 2.103, 5.965], [2.906, 4.525, 7.88], [2.512, 3.908, 11.543], [0.042, 10.028, 5.952], [8.598, 2.877, 11.138], [5.035, 7.056, 12.145], [6.75, 5.894, 5.224], [2.93, 5.616, 9.062], [5.719, 9.471, 12.034], [1.043, 8.726, 6.159], [5.487, 8.015, 9.752], [2.514, 9.02, 5.6], [9.442, 9.755, 8.285], [0.632, 1.486, 9.492], [4.476, 9.098, 7.503], [6.488, 5.477, 14.025], [7.927, 3.803, 6.537], [3.381, 8.985, 10.855], [8.487, 1.21, 6.734], [9.7, 3.882, 10.507], [1.955, 0.725, 10.08], [0.017, 8.71, 8.909], [2.988, 1.905, 17.064], [3.513, 2.834, 5.943], [6.95, -0.283, 15.673], [9.11, 1.384, 11.591], [0.571, 7.324, 5.498], [4.574, 1.642, 6.316], [4.758, 7.742, 8.337], [4.086, 4.058, 11.103], [9.904, 0.8, 10.322], [5.882, 0.642, 10.16], [2.832, 4.877, 17.136], [0.358, 5.767, 5.938], [0.429, 3.068, 9.805], [0.778, 8.941, 10.286], [5.62, 6.753, 7.4], [9.351, 6.058, 8.463], [1.794, 6.327, 12.526], [8.954, 4.89, 9.5], [4.083, 9.208, 5.922], [4.15, 5.304, 10.094], [1.467, 5.203, 11.473], [9.804, 0.37, 7.156], [9.6, 7.412, 9.272], [4.896, 7.964, 5.198], [0.142, 5.61, 7.558], [4.504, 1.344, 7.921], [7.887, 0.376, 11.879], [1.569, 5.703, 9.922], [0.369, 1.413, 7.861], [4.37, 0.25, 5.499], [5.119, 5.938, 13.321], [9.456, 5.36, 5.202], [1.646, 9.992, 12.564], [3.315, 7.041, 8.504], [1.952, 9.798, 11.049], [6.256, 0.475, 11.741], [8.207, 6.273, 7.349], [3.06, 4.377, 6.257], [7.349, 2.369, 6.946], [7.174, 6.68, 18.7], [8.838, 4.37, 23.43], [5.342, 7.177, 23.485], [7.093, 9.94, 19.225], [0.092, 8.328, 23.054], [8.84, 9.62, 23.431], [7.089, 3.077, 23.059], [0.222, 5.082, 17.496], [0.09, 6.858, 21.664], [0.088, 4.334, 21.472], [1.839, 4.37, 23.425], [0.885, 1.41, 15.684], [7.154, 1.573, 18.378], [1.84, 0.494, 21.955], [0.338, 7.875, 18.066], [7.092, 8.327, 23.058], [5.337, 1.927, 23.486], [5.339, 0.491, 21.961], [0.09, 3.078, 23.053], [7.088, 1.606, 21.672], [8.867, 3.034, 19.708], [1.841, 5.744, 21.955], [6.895, 3.557, 19.509], [3.598, 9.583, 21.473], [5.569, 6.519, 17.187], [1.841, 7.18, 23.481], [3.595, 4.334, 21.474], [3.59, 3.078, 23.056], [4.021, 6.36, 14.453], [5.01, 3.037, 18.836], [-0.14, 9.248, 19.414], [7.091, 6.857, 21.669], [7.347, 9.687, 17.19], [5.866, 8.312, 19.218], [7.089, 4.331, 21.475], [1.841, 6.554, 17.95], [9.561, 1.733, 14.791], [1.347, 3.263, 16.727], [3.593, 6.858, 21.667], [8.838, 0.492, 21.958], [1.515, 5.658, 19.784], [7.163, 4.525, 17.84], [0.83, 4.22, 15.052], [5.717, 5.422, 19.682], [7.089, 9.582, 21.476], [4.981, 1.632, 17.379], [5.339, 4.368, 23.432], [8.951, 0.279, 19.869], [8.202, 6.742, 16.99], [3.385, 7.451, 18.714], [0.088, 9.583, 21.471], [9.268, 1.7, 18.279], [8.843, 7.18, 23.482], [3.953, 9.196, 19.377], [3.594, 8.328, 23.056], [0.088, 1.607, 21.664], [-0.123, 4.461, 19.404], [6.099, 1.099, 15.713], [5.287, 0.291, 19.806], [8.742, 5.65, 19.816], [5.341, 5.742, 21.959], [3.591, 1.608, 21.666], [8.839, 5.743, 21.957], [5.34, 9.618, 23.434], [1.841, 9.62, 23.424], [8.274, 3.235, 14.494], [1.838, 1.93, 23.479], [-0.278, -0.111, 17.704], [4.837, 4.763, 17.662], [1.916, -0.529, 19.343], [8.84, 1.93, 23.483], [2.296, 7.822, 16.2], [5.124, 3.387, 16.22], [9.331, 8.385, 16.462], [6.181, 3.192, 14.215], [4.565, 7.934, 16.007], [8.499, 8.352, 19.21], [9.497, 2.813, 16.644], [0.643, 2.666, 18.615], [2.81, 1.698, 13.47], [8.848, 7.847, 12.288], [1.648, 6.246, 14.622], [6.164, 9.012, 14.993], [-0.434, 6.891, 15.06], [9.027, 5.024, 15.849], [1.925, -0.047, 17.06], [8.493, 0.022, 15.105], [5.755, 1.614, 12.738], [-0.08, 4.728, 11.692], [4.138, -0.485, 17.448]]}, "notes_on_the_results": {"known_limit": "Where our DFT code holds a lanthanide's 4f shell in the core, it uses pslibrary's PAW files with an added f projector. That projector was set by agreement with VASP, so a repeat in VASP isn't wholly independent. "}, "run_times": ["melt and quench of 2 cells with the learned potential PET-MAD, 64 runs (162 atoms): 1,912 to 5,877 s each on 4 vCPUs (AMD EPYC, Intel Xeon).", "r²SCAN relaxation in our DFT code, 126 runs (162 atoms): 134 to 1,678 s each on 16 vCPUs (AMD EPYC, Intel Xeon).", "HSE06 single point in our DFT code, 4 runs (162 atoms): 499 to 772 s each on 16 vCPUs (AMD EPYC)."]}